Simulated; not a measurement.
{"material": "amorphous Al₃₆Zr₃₁Hf₂₂La₁₁ oxynitride with 7% N", "family": "amorphous high-κ oxides", "design": {"base": "Al", "second": "Hf", "second_percent": 22, "third": "La", "third_percent": 11, "fourth": "Zr", "fourth_percent": 31, "nitrogen": 7}, "nominal_atomic_percent": {"Al": 13.31, "Hf": 8.13, "La": 4.07, "N": 4.41, "O": 58.62, "Zr": 11.46}, "method": "One cell of this glass, which learned potentials quenched from the melt and DFT then relaxed. One cell's values scatter about the glass's. Springs kept the hot anions from pairing. So fast a quench leaves more disorder than a real glass has, and the composition may really crystallise or unmix. VASP then calculated the cells in r²SCAN+rVV10 at one k-point, without spin. A cell counts as relaxed if no force is over 0.15 eV/Å. A learned potential proposes how the ions follow a strain or a field, and directions in which it slides are pinned. That can leave one cell's modulus a fifth too high. The moduli are Voigt's averages, an upper bound. Neighbours are counted within 1.32 times the cation's usual distance to its three nearest anions, and their means are over the cations. The mean bond length averages each kind of bond's median. The formation energy is from the elements' crystals and molecules, whose runs had their own cutoff and k-meshes, with no correction. The electrons' responses are plain r²SCAN's. The spectrum is of independent electrons on a finer mesh, with the empty bands raised by HSE06's shift. Tauc's line is fitted where α is 30,000 to 200,000 per cm, and no gap is given where it ends well below the cells' lowest transitions. The index is at 633 nm, from ε∞ in a finite field, with that spectrum's dispersion.", "check_against_measurements": {"summary": "Against measurements on dense films and bulk glasses of oxides and oxynitrides, this method's mean error, and its root-mean-square error in a change, were: density 1% low and 5% (45 cases); Young's modulus 18% low and 21% (29 cases); index 1% high and 3% (34 cases); dielectric constant κ 3% low and 37% (76 cases); Tauc gap 13% low and 23% (31 cases, and 1 with no value). Over amorphous materials of all sorts, they were 1% high and 2% for 50 bond lengths, and 1% high and 13% for 53 coordination numbers. No formation energy or thermal conductivity was compared.", "properties": {"density": {"bar": "met", "least_change_taken_as_resolved": "12%"}, "Young's modulus": {"bar": "missed, with an error in a change of 21% (23% among films), against a bar of 11% and 64% for predicting no change", "least_change_taken_as_resolved": "26%"}, "refractive index": {"bar": "missed, with an error in a change of 4.1% among films, against a bar of 3.5% and 19% for predicting no change", "least_change_taken_as_resolved": "7%"}, "dielectric constant κ": {"bar": "missed, with an error in a change of 37% (45% among films), against a bar of 15% and 90% for predicting no change", "least_change_taken_as_resolved": "57%"}, "Tauc gap": {"bar": "missed, with an error in a change of 23%, against a bar of 9% and 39% for predicting no change", "least_change_taken_as_resolved": "26%"}, "mean bond length": {"bar": "missed, with an error in a change of 2.7% among films, against a bar of 2% and 22% for predicting no change", "least_change_taken_as_resolved": "4%"}, "mean coordination number": {"bar": "missed, with an error in a change of 13% (15% among films), against a bar of 10% and 69% for predicting no change", "least_change_taken_as_resolved": "17%"}}}, "known_limit": "In the comparison with measurements, five of nine films with much La or Zr had a calculated κ of 1.6 to 1.8 times the measured one, though two of LaLuO₃ had a third too little. So a rise in κ that comes from adding either may not be real.", "atoms_in_the_cell": {"Al": 14, "Hf": 8, "La": 4, "N": 4, "O": 59, "Zr": 11}, "density_g_per_cm3": 6.098, "youngs_modulus_gpa": 151.185, "mean_coordination": 5.919, "mean_bond_length_angstrom": 2.09, "formation_energy_ev_per_atom": -3.419, "static_dielectric_constant": 18.805, "refractive_index": 2.068, "tauc_gap_ev": 4.552, "bulk_modulus_gpa": 145.754, "shear_modulus_gpa": 56.96, "electronic_dielectric_constant": 4.142, "hse06_gap_between_levels_at_gamma_ev": 4.601, "failures": [], "structure_from_the_learned_potential": {"cubic_cell_side_angstrom": 10.603, "positions_angstrom": {"Al": [[5.154, 2.57, 2.254], [1.693, 7.618, 10.454], [8.19, 4.756, 9.644], [4.739, 4.72, 9.463], [4.821, 5.623, 6.588], [8.844, 7.962, 3.083], [1.72, 5.585, 5.333], [9.134, 5.219, 4.213], [1.569, 4.63, 9.132], [9.74, 5.561, 7.06], [9.405, 7.47, 9.804], [7.629, 9.561, 0.453], [7.363, 7.521, 5.482], [2.004, 9.893, 5.146]], "Hf": [[10.123, 8.49, 6.724], [6.096, 7.558, 8.834], [8.194, 2.464, 1.755], [6.354, 10.301, 7.098], [6.231, 4.739, 4.262], [2.688, 7.411, 7.626], [5.696, 1.458, 9.658], [1.239, 7.647, 2.72]], "La": [[9.066, 0.624, 4.821], [9.637, 0.74, 8.586], [4.195, 2.051, 5.469], [6.408, 6.385, 1.394]], "N": [[3.368, 2.799, 1.666], [7.217, 1.127, 8.363], [3.747, 0.708, 9.952], [4.511, 6.236, 8.235]], "O": [[5.503, 9.491, 8.824], [8.373, 4.598, 7.894], [8.682, 9.928, 6.87], [1.476, 6.255, 1.161], [1.948, 0.622, 1.676], [1.025, 0.661, 9.915], [10.302, 9.057, 2.639], [0.885, 3.747, 10.504], [8.916, 0.119, 0.238], [7.681, 8.507, 1.866], [6.672, 3.67, 2.588], [7.916, 4.109, 5.15], [0.429, 4.443, 7.823], [9.67, 7.004, 8.177], [10.526, 4.885, 5.375], [4.809, 8.738, 2.459], [1.75, 6.382, 9.163], [8.93, 6.735, 5.818], [3.405, 6.423, 5.874], [4.836, 6.119, 3.103], [8.741, 3.431, 0.069], [1.067, 6.932, 6.44], [2.864, 9.22, 6.602], [10.054, 6.549, 3.052], [6.698, 1.337, 5.753], [3.118, 3.777, 9.237], [5.751, 3.322, 8.81], [1.579, 1.483, 7.361], [5.095, 1.103, 3.261], [6.66, 5.641, 9.756], [6.266, 2.205, 0.802], [2.491, 8.692, 3.97], [0.631, 9.453, 7.998], [4.444, 5.108, 0.612], [9.195, 4.052, 2.724], [9.194, 5.939, 0.044], [7.646, 6.282, 3.593], [5.416, 9.286, 4.951], [2.22, 6.161, 3.711], [9.286, 2.246, 6.811], [0.155, 2.147, 4.587], [2.357, 3.926, 5.696], [7.977, 8.838, 4.399], [1.295, 4.014, 2.624], [2.297, 8.637, 1.227], [0.287, 9.632, 5.243], [4.471, 3.728, 3.705], [5.87, 6.514, 5.427], [5.119, 7.713, 0.026], [4.472, 0.678, 7.314], [2.833, 8.672, 9.345], [7.776, 0.786, 2.87], [0.069, 8.387, 10.556], [5.513, 4.053, 6.18], [2.439, 0.865, 4.529], [6.056, 10.294, 0.726], [7.853, 8.297, 9.831], [10.248, 1.578, 2.02], [6.809, 8.201, 7.045]], "Zr": [[0.671, 2.967, 6.325], [2.43, 2.154, 0.013], [7.3, 2.925, 7.056], [10.466, 4.769, 1.333], [6.204, 10.085, 3.171], [4.186, 9.4, 0.417], [4.269, 7.743, 4.237], [0.228, 10.367, 1.046], [2.606, 10.577, 8.273], [1.482, 2.016, 3.034], [3.253, 4.812, 2.247]]}}, "structure_relaxed_by_dft": {"cubic_cell_side_angstrom": 10.593, "positions_angstrom": {"Al": [[5.144, 2.582, 2.243], [1.692, 7.619, 10.442], [8.181, 4.75, 9.632], [4.755, 4.722, 9.451], [4.805, 5.619, 6.591], [8.834, 7.969, 3.085], [1.718, 5.563, 5.311], [9.125, 5.214, 4.209], [1.588, 4.622, 9.119], [9.751, 5.553, 7.053], [9.397, 7.457, 9.807], [7.611, 9.552, 0.452], [7.351, 7.496, 5.457], [1.992, 9.873, 5.15]], "Hf": [[10.097, 8.459, 6.709], [6.082, 7.569, 8.831], [8.174, 2.474, 1.739], [6.38, 10.279, 7.072], [6.219, 4.734, 4.26], [2.662, 7.404, 7.615], [5.701, 1.421, 9.635], [1.227, 7.647, 2.725]], "La": [[9.055, 0.623, 4.816], [9.637, 0.717, 8.566], [4.202, 2.035, 5.458], [6.408, 6.378, 1.394]], "N": [[3.339, 2.797, 1.687], [7.237, 1.144, 8.338], [3.742, 0.703, 9.953], [4.491, 6.242, 8.24]], "O": [[5.543, 9.525, 8.825], [8.381, 4.588, 7.884], [8.659, 9.905, 6.877], [1.459, 6.259, 1.157], [1.951, 0.612, 1.686], [1.026, 0.646, 9.908], [10.278, 9.064, 2.629], [0.889, 3.738, 10.478], [8.893, 0.129, 0.247], [7.659, 8.508, 1.873], [6.66, 3.708, 2.548], [7.91, 4.099, 5.126], [0.457, 4.439, 7.801], [9.67, 6.983, 8.183], [10.515, 4.87, 5.366], [4.788, 8.736, 2.474], [1.744, 6.378, 9.154], [8.921, 6.725, 5.823], [3.379, 6.396, 5.875], [4.832, 6.115, 3.104], [8.724, 3.411, 0.046], [1.049, 6.911, 6.415], [2.879, 9.206, 6.589], [10.037, 6.559, 3.079], [6.702, 1.326, 5.739], [3.134, 3.77, 9.225], [5.765, 3.313, 8.806], [1.571, 1.478, 7.372], [5.099, 1.113, 3.255], [6.646, 5.639, 9.729], [6.249, 2.202, 0.795], [2.478, 8.679, 3.975], [0.656, 9.394, 7.977], [4.442, 5.101, 0.608], [9.171, 4.071, 2.71], [9.17, 5.927, 0.059], [7.63, 6.306, 3.626], [5.423, 9.282, 4.955], [2.213, 6.158, 3.697], [9.292, 2.246, 6.803], [0.142, 2.143, 4.567], [2.355, 3.894, 5.635], [7.979, 8.841, 4.409], [1.284, 4.032, 2.634], [2.291, 8.626, 1.236], [0.273, 9.608, 5.237], [4.485, 3.717, 3.689], [5.844, 6.51, 5.428], [5.122, 7.725, 0.035], [4.48, 0.68, 7.316], [2.843, 8.662, 9.348], [7.778, 0.798, 2.863], [0.067, 8.389, 10.544], [5.504, 4.053, 6.176], [2.424, 0.86, 4.547], [6.045, 10.292, 0.745], [7.846, 8.286, 9.826], [10.253, 1.624, 1.988], [6.799, 8.171, 7.034]], "Zr": [[0.672, 2.948, 6.312], [2.423, 2.136, 0.018], [7.292, 2.921, 7.064], [10.471, 4.748, 1.331], [6.204, 10.085, 3.166], [4.161, 9.393, 0.451], [4.266, 7.742, 4.243], [0.216, 10.371, 1.05], [2.617, 10.564, 8.263], [1.491, 2.027, 3.037], [3.252, 4.821, 2.246]]}}, "run_times": ["melt and quench on the learned potential PET-MAD-S 1.6 (with VASP's single points, to correct its pressure), 6 runs (95 to 100 atoms): 4,884 to 5,285 s each on 4 vCPUs (AMD EPYC).", "r²SCAN+rVV10 relaxation in VASP, 6 runs (95 to 100 atoms): 463 to 1,939 s each on 16 vCPUs (AMD EPYC).", "r²SCAN response to a field in VASP, 4 runs (95 to 100 atoms): 1,751 to 2,971 s each on 16 vCPUs (AMD EPYC, Intel Xeon).", "r²SCAN+rVV10 force constants in VASP, 4 runs (95 to 100 atoms): 707 to 974 s each on 16 vCPUs (AMD EPYC, Intel Xeon).", "r²SCAN+rVV10 elastic constants in VASP, 6 runs (95 to 100 atoms): 811 to 1,879 s each on 16 vCPUs (AMD EPYC).", "HSE06 levels in VASP, 4 runs (95 to 100 atoms): 346 to 473 s each on 16 vCPUs (AMD EPYC).", "r²SCAN optical spectrum in VASP, 4 runs (95 to 100 atoms): 646 to 801 s each on 16 vCPUs (AMD EPYC, Intel Xeon)."]}